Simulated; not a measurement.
{"title": "an adsorbed MoO₂Cl taking Cl from the terrace, and leaving as MoO₂Cl₂, on Mo(110) with 4 Cl on the cell's terrace", "sort": "a metal adatom's uptake of a ligand, and its desorption", "process": "chemical etching, by neutral molecules or atoms in a vacuum, with no ions, light or solvent", "equation": "*MoO₂Cl + *Cl → MoO₂Cl₂(g)", "notation": "A star marks an atom or group that is bound to the metal, and (g) one molecule in the gas. The adatom is written with every ligand that touches it, whether or not that also touches the terrace.", "surface": "Mo(110), with one Mo adatom as *MoO₂Cl, and 4 further Cl on the terrace in each cell (3.6 per nm²). A learned potential relaxed 240 arrangements, and DFT 3 of the lowest that have just those ligands on the adatom, a further Cl near it and a whole terrace. The lowest that kept those ligands and the terrace in DFT is used, and another form may be lower.", "series": [{"series": "A metal's adatom takes a ligand from the terrace and desorbs (the element that it takes: Cl; the atoms of that element that it already has: 1; its other ligands, which are O atoms: 2; the atoms of that element on the cell's terrace: 4)", "what_changes": "the metal and its face", "here": "Mo on Mo(110)"}, {"series": "A metal's adatom takes a ligand from the terrace and desorbs (the metal and its face: Mo on Mo(110); the atoms of that element that it already has: 1; its other ligands, which are O atoms: 2; the atoms of that element on the cell's terrace: 4)", "what_changes": "the element that it takes", "here": "Cl"}, {"series": "A metal's adatom takes a ligand from the terrace and desorbs (the metal and its face: Mo on Mo(110); the element that it takes: Cl; its other ligands, which are O atoms: 2; the atoms of that element on the cell's terrace: 4)", "what_changes": "the atoms of that element that it already has", "here": 1}, {"series": "A metal's adatom takes a ligand from the terrace and desorbs (the metal and its face: Mo on Mo(110); the element that it takes: Cl; the atoms of that element that it already has: 1; the atoms of that element on the cell's terrace: 4)", "what_changes": "its other ligands, which are O atoms", "here": 2}, {"series": "A metal's adatom takes a ligand from the terrace and desorbs (the metal and its face: Mo on Mo(110); the element that it takes: Cl; the atoms of that element that it already has: 1; its other ligands, which are O atoms: 2)", "what_changes": "the atoms of that element on the cell's terrace", "here": 4}], "method": {"slab": "The slab was cut from the bulk crystal, with 4 atomic layers. The lowest 2 are held at the bulk's places. For this record DFT relaxed all but the 32 held atoms of the slab's 72 (Mo₆₅O₂Cl₅), in a periodic cell of 10.89 by 10.89 Å at 109° (1.12 nm²) that is 22.5 Å high.", "dft": "Plane-wave PAW DFT, with a cutoff of 540 eV (around which the plane waves fade out), a 3×3 mesh of k-points centred on Γ, Gaussian smearing of 0.2 eV and a dipole correction. Each gas is one molecule in a box, at the same cutoff. Structures were converged on r²SCAN+rVV10's own forces, to 0.03 eV/Å unless a doubt says otherwise, by our optimiser, in which a learned potential only chooses the next point. Each energy is then a single point with a search for lower electronic states, magnetic ones included. The values in rev-vdW-DF2 and RPBE are such single points on r²SCAN+rVV10's structures, and not those methods' own minima or saddles. RPBE has no dispersion term, so can put a state that dispersion binds, as it does a large adsorbed molecule, far too high.", "search": "Paths were searched with the potential PET-MAD (PET-MAD-S 1.6, learned from r²SCAN without spin), with D3(BJ) added. From 4 choices of reacting atoms it relaxed 405 poses with the bonds half made, tried to climb from 38 of them to saddles, and drove the bonds from 40 other starts, and found 44 paths, repeats included. The choices were of these sorts: with Cl pulled along the terrace; with Cl pulled off the terrace. 5 of the lowest paths were then tried in DFT. The record gives the lowest, preferring those without side reactions. Each saddle has a negative curvature in DFT, and was followed down on both sides. A lower path, or another reaction altogether, may exist. Beside those counts, a second search from 59 new starts, with another learned potential, offered DFT two further paths. The path that is given came from it. A further search with the first potential set a terrace's Cl down all around the group, and pulled it in from 6 places where it came to rest. That gave no path, or none that looked clearly better, for DFT to follow. Lastly, a learned potential tried 222 hops, turns and uptakes, in search of a lower route, with any minima that the terrace's symmetry or an exchange of like atoms relates taken as one. That gave none that DFT confirmed as clearly lower.", "zero_point_terms": "They are harmonic, from the vibrations of 8 atoms at and around the reacting bonds, with all the others held.", "warnings": "The optimiser's points go through the program's interface for dynamics, which can warn of a trajectory's energy whenever the search jumps to an unrelated structure. A real change of electronic state at a given structure shows against its single point, and is then listed as a doubt."}, "known_errors": ["This sort of step hasn't been checked against measurements. In a related check of 14 measured bonds of H, O, Cl and I atoms to metals, r²SCAN+rVV10 overbound by a mean 12% (28% in the four with a halogen), where RPBE erred by 5%.", "In 25 such steps whose site and path were searched again, from other seeds and harder, the barrier moved by a mean 0.09 eV (16%). It fell by 0.1 to 0.2 eV in four, and rose by 0.1 to 0.5 eV in six. ", "Energies are electronic ones, extrapolated to no smearing, with no zero-point, thermal or entropy terms and no spin–orbit coupling. They hold for this slab and coverage, and the slab's size wasn't varied for this case.", "The adatom stands for one that a step edge, an ion or earlier etching has supplied, and the cost of making it isn't included. Real metals often etch through a thicker reacted layer, or as dimers and trimers, which weren't calculated."], "reacting_bonds": {"mechanism_searched": "The adatom binds one more Cl, which may also stay bound to the terrace. The path ends at the adsorbed MoO₂Cl₂, if that has a minimum, and the desorption is then given only as an energy.", "bonds_to_form": ["Mo65–Cl70"], "bonds_free_to_break_or_stay": ["Mo57–Cl70", "Mo60–Cl70", "Mo56–Cl70"]}, "outcome": "Two saddles were found on the path. The step's largest rise is from the surface before the step to the products apart. The path's end is barely a minimum, and would hardly last. At the path's end the new ligand is on 2 terrace atoms.", "values": [{"quantity": "barrier", "definition": "The energy of saddle 2 less that of the surface before the step. It's the path's largest rise from a minimum to a later saddle.", "eV": {"r²SCAN+rVV10": 0.66, "rev-vdW-DF2": 0.55, "RPBE": 0.58}, "agreement": "The slab's 2 methods with dispersion span 0.11 eV, or 17% of r²SCAN+rVV10's value.", "zero_point_term_to_add_eV": {"r²SCAN+rVV10": -0.01}}, {"quantity": "reverse barrier", "definition": "The energy of saddle 2 less that of the path's end. It's the largest such rise on the way back from the path's end, from a minimum that has the new bond, and before any clearly lower one that lacks it.", "eV": {"r²SCAN+rVV10": 0.02, "rev-vdW-DF2": 0.05, "RPBE": 0.08}, "agreement": "The slab's 2 methods with dispersion span 0.03 eV.", "zero_point_term_to_add_eV": {"r²SCAN+rVV10": -0.01}}, {"quantity": "largest rise", "definition": "Each method's own largest rise from one state to a later one, between the reactants and the products, among the states that it calculated. In r²SCAN+rVV10 it's from the surface before the step to the products apart.", "eV": {"r²SCAN+rVV10": 6.01, "rev-vdW-DF2": 5.3, "RPBE": 3.08}, "agreement": "The slab's 2 methods with dispersion span 0.71 eV, or 12% of r²SCAN+rVV10's value.", "zero_point_term_to_add_eV": {"r²SCAN+rVV10": 0.0}}, {"quantity": "reaction energy", "definition": "The energy of the products apart less that of the surface before the step. It's negative where the step releases energy. The surface after is the lowest of 3 relaxed forms.", "eV": {"r²SCAN+rVV10": 6.01, "rev-vdW-DF2": 5.3, "RPBE": 3.08}, "agreement": "The slab's 2 methods with dispersion agree on the sign, and span 0.71 eV, or 12% of r²SCAN+rVV10's value. RPBE, without dispersion, has the same sign as r²SCAN+rVV10.", "zero_point_term_to_add_eV": {"r²SCAN+rVV10": 0.0}}, {"quantity": "reaction energy before anything leaves", "definition": "The energy of the path's end less that of the surface before the step. The path's end may not be the adsorbed product's lowest form.", "eV": {"r²SCAN+rVV10": 0.64, "rev-vdW-DF2": 0.5, "RPBE": 0.5}, "agreement": "The slab's 2 methods with dispersion agree on the sign, and span 0.14 eV, or 22% of r²SCAN+rVV10's value. RPBE, without dispersion, has the same sign as r²SCAN+rVV10.", "zero_point_term_to_add_eV": {"r²SCAN+rVV10": 0.0}}, {"quantity": "desorption energy of what leaves", "definition": "The energy of the products apart less that of the path's end. It includes the surface's relaxation afterwards, and no barrier to it was searched for. The path's end may not be the adsorbed product's lowest form.", "eV": {"r²SCAN+rVV10": 5.37, "rev-vdW-DF2": 4.79, "RPBE": 2.58}, "agreement": "The slab's 2 methods with dispersion agree on the sign, and span 0.58 eV, or 11% of r²SCAN+rVV10's value. RPBE, without dispersion, has the same sign as r²SCAN+rVV10.", "zero_point_term_to_add_eV": {"r²SCAN+rVV10": 0.0}}, {"quantity": "reaction energy to the lowest adsorbed product found", "definition": "The energy of the lowest adsorbed product of a separate search, to which no path was calculated, less that of the surface before the step. In it the adatom is on 3 terrace atoms, and has O at 1.99 Å (on 2 terrace atoms), O at 2.12 Å (on 3 terrace atoms), Cl at 2.53 Å (on 2 terrace atoms) and Cl at 2.70 Å (on 3 terrace atoms).", "eV": {"r²SCAN+rVV10": 0.44, "rev-vdW-DF2": 0.36, "RPBE": 0.42}, "agreement": "The slab's 2 methods with dispersion agree on the sign, and span 0.08 eV, or 18% of r²SCAN+rVV10's value. RPBE, without dispersion, has the same sign as r²SCAN+rVV10."}, {"quantity": "desorption energy from the lowest adsorbed product found", "definition": "The energy of the products apart less that of this adsorbed product. No barrier to it was searched for.", "eV": {"r²SCAN+rVV10": 5.57, "rev-vdW-DF2": 4.93, "RPBE": 2.66}, "agreement": "The slab's 2 methods with dispersion agree on the sign, and span 0.64 eV, or 11% of r²SCAN+rVV10's value. RPBE, without dispersion, has the same sign as r²SCAN+rVV10."}], "rate_constants": {"about": "log₁₀ of rates in s⁻¹ over one saddle at one site, by harmonic transition-state theory. Each takes its method's energies, and r²SCAN+rVV10's quantum vibrations of the atoms that the zero-point terms cover, with those under 50 cm⁻¹ raised to that. The spread is that of the methods with dispersion. It isn't the whole error, since tunnelling, other paths, anharmonic motion and the other atoms' entropy are left out. None is given where a barrier is too low for the theory, or from a molecule that the method binds by under 3kT. They haven't been checked against measurements, and aren't rates of growth or etching.", "tables": [{"of": "From the surface before the step over saddle 2. The products lie above this saddle, so the whole step can be far slower.", "rates": [{"celsius": 25, "log10_per_second": {"r²SCAN+rVV10": 1.5, "rev-vdW-DF2": 3.3, "RPBE": 2.8}, "spread_in_decades": 1.8}, {"celsius": 250, "log10_per_second": {"r²SCAN+rVV10": 6.3, "rev-vdW-DF2": 7.3, "RPBE": 7.0}, "spread_in_decades": 1.0}, {"celsius": 600, "log10_per_second": {"r²SCAN+rVV10": 8.8, "rev-vdW-DF2": 9.4, "RPBE": 9.3}, "spread_in_decades": 0.6}]}, {"of": "Backwards from the path's end over saddle 2.", "rates": [{"celsius": 25, "log10_per_second": {"r²SCAN+rVV10": null, "rev-vdW-DF2": 11.6, "RPBE": 11.1}}, {"celsius": 250, "log10_per_second": {"r²SCAN+rVV10": null, "rev-vdW-DF2": 12.0, "RPBE": 11.7}}, {"celsius": 600, "log10_per_second": {"r²SCAN+rVV10": null, "rev-vdW-DF2": 12.2, "RPBE": 12.0}}]}]}, "notes": ["In the surface after the step the other adsorbed Cl atoms are in the lowest arrangement that was relaxed for this record, so the energies to the gas include their rearranging."], "states": {"about": "All of these are r²SCAN+rVV10's, unless a key names another method. An atom's number is its place in the cell, and a bonded neighbour is any atom within about 1.3 times the sum of the covalent radii, which at a saddle can be a mere contact. Energies count from the surface before the step, with any arriving gas far away. An imaginary wavenumber is from DFT's curvature along a direction that the optimiser's model gave, so its size is a lower limit. Where a molecule has no bound empty level, its LUMO is a state of its box. A d band's centre is taken from 10 eV below the Fermi level to 5 eV above. The dipole is the whole cell's, and is positive where its positive end is on top.", "in_order": [{"state": "the surface before the step", "is": "a minimum", "energy_eV": 0.0, "lengths_Å": {"Mo65–Cl70": 4.79, "Mo57–Cl70": 2.54, "Mo60–Cl70": 2.5, "Mo56–Cl70": 2.61}, "bonded_neighbours_Å": {"Mo56": "Cl69 2.61, Cl70 2.61, 10 Mo at 2.62 to 3.20", "Mo57": "Cl70 2.54, 10 Mo at 2.63 to 3.15", "Mo60": "Cl70 2.50, 10 Mo at 2.57 to 3.19", "Mo65": "O67 2.15, O66 2.15, Cl68 2.34, Mo50 2.45, Mo61 2.45, Mo62 2.74, Mo49 3.11", "Cl70": "Mo60 2.50, Mo57 2.54, Mo56 2.61"}, "bader_charges_e": {"Mo56": 0.25, "Mo57": 0.17, "Mo60": 0.16, "Mo65": 0.86, "Cl70": -0.63}, "work_function_eV": 4.41, "d_band_centres_from_the_fermi_level_eV": {"Mo56": -0.5, "Mo57": -0.53, "Mo60": -0.42, "Mo65": -0.44}, "dipole_e_Å": 0.24}, {"state": "the path's start", "is": "a minimum", "energy_eV": 0.0, "lengths_Å": {"Mo65–Cl70": 4.79, "Mo57–Cl70": 2.54, "Mo60–Cl70": 2.5, "Mo56–Cl70": 2.61}}, {"state": "saddle 1", "is": "a saddle", "energy_eV": 0.6, "lengths_Å": {"Mo65–Cl70": 3.61, "Mo57–Cl70": 2.48, "Mo60–Cl70": 2.56, "Mo56–Cl70": 3.76}, "angles_deg": {"Mo57–Cl70–Mo65": 85, "Mo60–Cl70–Mo65": 107, "Mo56–Cl70–Mo65": 140}, "imaginary_wavenumber_per_cm": 74, "bonded_neighbours_Å": {"Mo56": "Cl69 2.48, 10 Mo at 2.59 to 3.16", "Mo57": "Cl70 2.48, 10 Mo at 2.63 to 3.16", "Mo60": "Cl70 2.56, 10 Mo at 2.65 to 3.23", "Mo65": "O67 2.13, O66 2.18, Cl68 2.35, Mo50 2.44, Mo61 2.45, Mo62 2.77, Mo49 3.10", "Cl70": "Mo57 2.48, Mo60 2.56"}, "bader_charges_e": {"Mo56": 0.18, "Mo57": 0.23, "Mo60": 0.21, "Mo65": 0.89, "Cl70": -0.62}, "work_function_eV": 4.5, "dipole_e_Å": 0.18, "other_bonds_since_the_reactants": "Mo51–Cl72 formed, and Mo51–Cl69 and Mo64–Cl72 parted"}, {"state": "intermediate 1", "is": "a minimum", "energy_eV": 0.54, "lengths_Å": {"Mo65–Cl70": 3.46, "Mo57–Cl70": 2.48, "Mo60–Cl70": 2.59, "Mo56–Cl70": 3.88}, "bonded_neighbours_Å": {"Mo56": "Cl69 2.50, 10 Mo at 2.59 to 3.16", "Mo57": "Cl70 2.48, 10 Mo at 2.63 to 3.15", "Mo60": "Cl70 2.59, Cl69 2.64, 10 Mo at 2.63 to 3.26", "Mo65": "O67 2.11, O66 2.18, Cl68 2.35, Mo50 2.44, Mo61 2.46, Mo62 2.78, Mo49 3.10", "Cl70": "Mo57 2.48, Mo60 2.59, Mo61 2.90"}, "bader_charges_e": {"Mo56": 0.16, "Mo57": 0.22, "Mo60": 0.26, "Mo65": 0.89, "Cl70": -0.62}, "work_function_eV": 4.42, "dipole_e_Å": 0.24, "other_bonds_since_the_reactants": "Mo51–Cl72, Mo60–Cl69 and Mo61–Cl70 formed, and Mo51–Cl69 and Mo64–Cl72 parted"}, {"state": "saddle 2", "is": "a saddle", "energy_eV": 0.66, "lengths_Å": {"Mo65–Cl70": 2.88, "Mo57–Cl70": 2.51, "Mo60–Cl70": 2.88, "Mo56–Cl70": 4.09}, "angles_deg": {"Mo57–Cl70–Mo65": 96, "Mo60–Cl70–Mo65": 110, "Mo56–Cl70–Mo65": 142}, "imaginary_wavenumber_per_cm": 54, "bonded_neighbours_Å": {"Mo56": "Cl69 2.50, 10 Mo at 2.62 to 3.18", "Mo57": "Cl70 2.51, 10 Mo at 2.64 to 3.14", "Mo60": "Cl69 2.59, Cl70 2.88, 10 Mo at 2.63 to 3.22", "Mo65": "O67 1.95, O66 2.14, Cl68 2.38, Cl70 2.88, Mo61 2.38, Mo50 2.67, Mo62 2.82, Mo49 3.07", "Cl70": "Mo57 2.51, Mo61 2.86, Mo65 2.88, Mo60 2.88"}, "bader_charges_e": {"Mo56": 0.15, "Mo57": 0.21, "Mo60": 0.21, "Mo65": 1.06, "Cl70": -0.63}, "work_function_eV": 4.45, "dipole_e_Å": 0.21, "other_bonds_since_the_reactants": "Mo51–Cl72, Mo60–Cl69 and Mo61–Cl70 formed, and Mo51–Cl69, Mo54–O67 and Mo64–Cl72 parted"}, {"state": "the path's end", "is": "a minimum", "energy_eV": 0.64, "lengths_Å": {"Mo65–Cl70": 2.66, "Mo57–Cl70": 2.53, "Mo60–Cl70": 3.31, "Mo56–Cl70": 4.3}, "bonded_neighbours_Å": {"Mo56": "Cl69 2.50, 10 Mo at 2.62 to 3.17", "Mo57": "Cl70 2.53, 10 Mo at 2.62 to 3.16", "Mo60": "Cl69 2.58, 10 Mo at 2.63 to 3.16", "Mo65": "O67 1.96, O66 2.16, Mo61 2.37, Mo50 2.73, Mo62 2.78, Mo49 3.11, Cl68 2.39, Cl70 2.66", "Cl70": "Mo57 2.53, Mo65 2.66, Mo61 2.98"}, "bader_charges_e": {"Mo56": 0.15, "Mo57": 0.22, "Mo60": 0.17, "Mo65": 1.1, "Cl70": -0.63}, "work_function_eV": 4.53, "dipole_e_Å": 0.16, "other_bonds_since_the_reactants": "Mo51–Cl72, Mo60–Cl69 and Mo61–Cl70 formed, and Mo51–Cl69, Mo54–O67 and Mo64–Cl72 parted"}, {"state": "the surface after the step", "is": "a minimum", "bonded_neighbours_Å": {"Mo56": "10 Mo at 2.65 to 3.15", "Mo57": "10 Mo at 2.65 to 3.15", "Mo60": "10 Mo at 2.62 to 3.16"}, "bader_charges_e": {"Mo56": -0.05, "Mo57": -0.05, "Mo60": -0.04}, "work_function_eV": 4.55, "dipole_e_Å": 0.17}, {"state": "the leaving gas", "is": "a molecule of MoO₂Cl₂", "lengths_Å": {"Mo65–Cl70": 2.25}, "bonded_neighbours_Å": {"Mo65": "O67 1.68, O66 1.68, Cl70 2.25, Cl68 2.25", "Cl70": "Mo65 2.25"}, "bader_charges_e": {"Mo65": 2.46, "Cl70": -0.48}, "homo_lumo_gap_eV": {"r²SCAN+rVV10": 4.18}}]}, "structures": {"about": "Positions in Å of the reacting groups and the atoms that hold them, with the vacuum along +z. The minima and saddles are r²SCAN+rVV10's. The slab is periodic in its plane, so two bonded atoms may be printed a cell apart.", "the path's start": "Mo49 3.77 5.03 12.70; Mo50 2.64 7.74 12.56; Mo54 5.35 7.71 12.77; Mo56 -3.70 2.62 12.74; Mo57 -1.79 5.10 12.60; Mo60 -0.78 2.51 12.60; Mo61 0.84 5.20 12.56; Mo62 -0.05 7.74 12.70; Mo64 1.77 2.65 12.77; Mo65 1.67 6.52 14.45; O66 2.19 4.49 13.99; O67 3.76 6.71 13.99; Cl68 -0.11 7.78 15.31; Cl70 -2.03 3.48 14.54", "saddle 1": "Mo49 3.81 4.99 12.70; Mo50 2.67 7.74 12.57; Mo54 5.36 7.73 12.75; Mo56 -3.69 2.58 12.60; Mo57 -1.80 5.12 12.62; Mo60 -0.80 2.56 12.65; Mo61 0.86 5.21 12.55; Mo62 -0.04 7.70 12.71; Mo64 1.84 2.68 12.70; Mo65 1.73 6.49 14.45; O66 2.21 4.42 13.96; O67 3.80 6.67 13.98; Cl68 -0.09 7.70 15.29; Cl70 -0.95 4.09 14.70", "saddle 2": "Mo49 3.76 5.04 12.73; Mo50 2.70 7.73 12.65; Mo54 5.43 7.79 12.61; Mo56 -3.68 2.62 12.60; Mo57 -1.83 5.13 12.59; Mo60 -0.82 2.55 12.66; Mo61 0.84 5.12 12.50; Mo62 -0.04 7.70 12.70; Mo64 1.81 2.62 12.68; Mo65 1.53 6.21 14.50; O66 2.15 4.23 13.95; O67 3.44 6.51 14.22; Cl68 -0.03 7.83 15.25; Cl70 -0.78 4.51 14.77", "the path's end": "Mo49 3.74 5.06 12.75; Mo50 2.71 7.73 12.65; Mo54 5.43 7.79 12.61; Mo56 -3.68 2.63 12.61; Mo57 -1.79 5.12 12.64; Mo60 -0.86 2.51 12.58; Mo61 0.82 5.12 12.48; Mo62 -0.04 7.72 12.70; Mo64 1.78 2.62 12.68; Mo65 1.43 6.19 14.51; O66 2.10 4.22 13.94; O67 3.35 6.50 14.25; Cl68 0.02 7.98 15.22; Cl70 -0.81 4.82 14.96"}, "run_times": ["search for an adatom's site with the learned potential PET-MAD and D3(BJ), 2 runs (72 atoms): 345 to 841 s each on 16 vCPUs (AMD EPYC, Intel Xeon).", "r²SCAN+rVV10 relaxation, with the learned potential PET-MAD choosing the steps, 10 runs (67 to 72 atoms): 145 to 252 s each on 16 vCPUs (AMD EPYC).", "r²SCAN+rVV10 single point, with a search for lower electronic states, 15 runs (67 to 72 atoms): 533 to 896 s each on 16 vCPUs (AMD EPYC, Intel Xeon).", "r²SCAN+rVV10 relaxations of a molecule in the DFT code, from several shapes and spins (5 atoms): 198 s on 8 vCPUs (AMD EPYC).", "starts for a second search with the learned potential PET-MAD and D3(BJ), 2 runs (72 atoms): 229 to 256 s each on 8 vCPUs (AMD EPYC).", "searches for saddles and their ends with a learned potential, and not DFT, 7 runs (72 atoms): 6 to 90 s each on one shared H100.", "single points on a second search's paths with the learned potential PET-MAD and D3(BJ), 2 runs (72 atoms): 57 to 71 s each on 4 vCPUs (AMD EPYC, Intel Xeon).", "search for the step's paths with the learned potential PET-MAD and D3(BJ), 2 runs (72 atoms): 1,340 to 2,057 s each on 16 vCPUs (AMD EPYC).", "r²SCAN+rVV10 search for saddles and their ends in the DFT code, with the learned potential PET-MAD choosing the steps (72 atoms): 9,154 s on 16 vCPUs (AMD EPYC).", "relaxations with the learned potential PET-MAD and D3(BJ) (67 atoms): 284 s on 8 vCPUs (AMD EPYC).", "r²SCAN+rVV10 relaxation of a molecule in the DFT code, with the learned potential PET-MAD choosing the steps, 2 runs (5 atoms): 19 to 30 s each on 8 vCPUs (AMD EPYC).", "r²SCAN+rVV10 single point of a molecule in the DFT code, with a search for lower electronic states, 2 runs (5 atoms): 26 to 44 s each on 8 vCPUs (AMD EPYC).", "rev-vdW-DF2 single point of a molecule in the DFT code, with a search for lower electronic states (5 atoms): 20 s on 8 vCPUs (AMD EPYC).", "RPBE single point of a molecule in the DFT code, with a search for lower electronic states (5 atoms): 10 s on 8 vCPUs (AMD EPYC).", "rev-vdW-DF2 single point, with a search for lower electronic states, 3 runs (72 atoms): 311 to 383 s each on 16 vCPUs (AMD EPYC, Intel Xeon).", "RPBE single point, with a search for lower electronic states, 3 runs (72 atoms): 249 to 330 s each on 16 vCPUs (AMD EPYC, Intel Xeon).", "rev-vdW-DF2 single points on 4 structures in the DFT code, with a search for lower electronic states (72 atoms): 1,517 s on 16 vCPUs (Intel Xeon).", "RPBE single points on 4 structures in the DFT code, with a search for lower electronic states (72 atoms): 1,903 s on 16 vCPUs (AMD EPYC).", "r²SCAN+rVV10 force constants by finite differences in the DFT code, 6 runs (67 to 72 atoms): 608 to 2,904 s each on 16 vCPUs (AMD EPYC, Intel Xeon).", "r²SCAN+rVV10 force constants by finite differences in the DFT code (5 atoms): 93 s on 8 vCPUs (AMD EPYC).", "search for paths from an adatom's other sides with the learned potential PET-MAD and D3(BJ) (72 atoms): 1,922 s on 16 vCPUs (AMD EPYC).", "relaxations with a learned potential, and not DFT (72 atoms): 1 s on one shared H100.", "r²SCAN+rVV10 rough relaxation of a proposed saddle across its mode in the DFT code, with the learned potential PET-MAD choosing the steps (72 atoms): 267 s on 16 vCPUs (AMD EPYC 9755)."]}